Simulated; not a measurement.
{"formula": "Li2AlF6", "space_group": "P4_2/mnm", "property": "band gap", "method": {"name": "HSE06, without phonons or spin–orbit coupling", "program": "dft", "known_error": "We have no test on such magnets, and in our tests on 44 magnetic insulators of 3d metals HSE06 missed the measured gap by 0.7 eV on average."}, "notes": ["The least direct gap is taken within one spin.", "The remaining notes are on the crystal's structure and ground state.", "r²SCAN can give a metal moments that are too large, or that the real one lacks, and can choose the wrong order."], "caution": "The crystal's structure or ground state is in some doubt; see the notes after the results.", "values": {"band_gap_eV": 0.32, "gap_type": "indirect", "valence_top_at": "Γ", "conduction_bottom_at": "A", "least_direct_gap_eV": 0.55, "least_direct_gap_at": "A", "sizes_of_the_largest_moments_within_atomic_spheres_μB": {"F": 0.22}}, "structure": {"cell": {"a": 4.527, "c": 8.717}, "sites": [["Li", "4e", 0, 0, 0.335], ["Al", "2a", 0, 0, 0], ["F", "4f", 0.281, 0.281, 0], ["F", "8j", 0.3078, 0.3078, 0.3496]], "relaxed_in": "r²SCAN", "starting_structure": "a calculated one from the Alexandria database"}, "ground_state": {"method": "r²SCAN", "program": "dft", "energy_above_hull_meV_per_atom": 91, "band_gap_eV": 0.0, "magnetic_order": "ferromagnetic", "kind_of_order_is_decided_in_this_method": false}, "notes_on_the_results": {"notes": ["Both edges belong to the minority spin.", "The remaining notes are on the crystal's structure and ground state.", "The magnetic order is undecided, since the lowest states are too close to rank with confidence.", "The crystal's carriers and moments are those of holes in its anions' p bands. A functional without exact exchange spreads such holes too far, and so can a hybrid on the same symmetric structure. A real crystal would probably trap them, on single anions or in bonds between two, and not be a magnetic metal."]}, "run_times": {"this_property": ["HSE06 single point with band energies, 2 runs (18 atoms, 108 k-points, spin-polarised): 50 s (bands at 7 k-points) and 59 s (bands at 5 k-points) on 16 vCPUs (Intel Xeon)."]}}